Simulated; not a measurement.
{"material": "amorphous Ti₈₁Hf₁₁Bi₈ oxide", "nominal_atomic_percent": {"Bi": 2.7, "Hf": 3.72, "O": 66.22, "Ti": 27.36}, "how_its_cells_were_made": "The learned potential PET-MAD-S 1.6 cooled 6 melts of about 99 atoms (starting temperature 3000 to 3300 K) at 67 to 73 K/ps, with its pressure corrected to DFT's, to 45% of their starting temperature, and then to 300 K in a few ps. VASP, in r²SCAN+rVV10 without spin, then relaxed each glass's atoms and volume at 0 K. Springs kept the hot anions from pairing. So fast a quench leaves more disorder than a real glass has, and the composition may really crystallise or unmix.", "cell": "Number 3 of 6. One cell's values scatter about the glass's.", "atoms_in_the_cell": {"Bi": 2, "Hf": 4, "O": 67, "Ti": 28}, "structure": {"method": "A learned potential's quench, last relaxed in r²SCAN+rVV10 by our DFT code.", "cubic_cell_side_angstrom": 10.545, "positions_angstrom": {"Bi": [[9.89, 8.4, 4.89], [8.69, 5.1, 1.59]], "Hf": [[0.34, 0.96, 8.79], [4.39, 5.07, 1.89], [0.28, 8.95, 1.11], [3.58, 2.4, 4.34]], "O": [[1.46, 0.35, 7.01], [10.46, 0.59, 3.04], [1.54, 2.42, 3.83], [1.7, 7.37, 8.1], [0.46, 5.02, 3.06], [5.12, 3.59, 5.31], [0.07, 0.47, 0.44], [9.46, 6.52, 8.43], [5.49, 1.75, 3.56], [3.44, 4.19, 9.0], [7.87, 1.15, 2.36], [1.53, 8.8, 5.17], [9.35, 2.22, 9.56], [3.48, 4.34, 3.66], [1.67, 2.42, 8.88], [7.28, 1.62, 5.22], [0.74, 7.64, 2.79], [4.95, 7.22, 8.56], [5.28, 6.06, 0.41], [3.59, 9.42, 7.44], [4.09, 8.96, 3.13], [9.36, 3.13, 1.61], [8.34, 10.14, 8.33], [4.02, 8.88, 0.24], [7.51, 4.72, 4.89], [1.49, 2.6, 1.06], [3.26, 1.12, 2.75], [10.22, 8.78, 7.09], [0.76, 4.27, 6.08], [9.79, 1.53, 7.17], [3.15, 0.81, 0.24], [10.45, 5.68, 0.5], [7.99, 10.44, 0.19], [3.04, 6.67, 2.31], [3.03, 6.84, 4.83], [2.82, 2.6, 6.31], [1.67, 9.85, 9.17], [5.66, 9.65, 9.08], [5.25, 8.67, 5.33], [8.96, 10.39, 5.22], [1.93, 9.76, 2.0], [7.38, 7.75, 9.86], [1.53, 7.45, 0.34], [7.31, 7.82, 7.16], [9.38, 2.87, 4.34], [5.29, 6.21, 3.51], [8.61, 4.08, 7.51], [4.05, 1.16, 8.52], [6.07, 4.33, 8.38], [3.34, 5.13, 6.77], [7.11, 1.78, 8.06], [6.99, 2.17, 0.02], [10.03, 8.4, 9.86], [4.49, 3.07, 0.98], [9.35, 6.32, 5.87], [4.08, 0.61, 5.33], [6.37, 10.31, 6.67], [6.4, 3.83, 2.52], [5.59, 0.31, 1.33], [7.96, 4.69, 10.25], [7.47, 7.44, 4.34], [0.84, 4.97, 8.49], [6.73, 9.79, 3.61], [2.62, 4.73, 0.84], [6.28, 8.22, 1.71], [5.57, 6.09, 6.3], [9.03, 8.95, 2.11]], "Ti": [[8.62, 8.18, 8.59], [5.55, 8.63, 7.14], [2.44, 8.03, 3.56], [9.97, 5.15, 7.2], [7.44, 6.33, 5.73], [5.86, 0.17, 4.94], [2.16, 3.92, 7.61], [8.99, 1.15, 3.89], [5.62, 7.71, 10.34], [0.58, 6.76, 9.43], [1.48, 1.16, 2.16], [3.21, 0.87, 6.96], [6.88, 0.45, 9.35], [9.06, 1.64, 0.69], [4.19, 5.51, 5.06], [0.42, 3.74, 4.32], [3.89, 10.16, 1.66], [7.63, 3.51, 8.99], [1.52, 8.91, 7.13], [5.98, 2.17, 1.63], [4.73, 5.41, 8.08], [5.81, 7.99, 3.56], [7.44, 9.73, 1.82], [2.85, 2.9, 10.47], [6.61, 3.26, 4.41], [3.5, 10.05, 9.37], [8.25, 0.8, 6.82], [1.4, 5.93, 1.66]]}}, "density": {"method": "The volume that VASP's r²SCAN+rVV10 gave after the learned potential's quench.", "known_error": "It was 4% from the measured density (root mean square) in 45 oxide glasses and dense films.", "g_per_cm3": 5.02}, "thermal_conductivity": {"method": "Calculated by the harmonic theory of Allen and Feldman, in r²SCAN+rVV10 without spin, by our plane-wave PAW DFT code. That relaxed the cell's atoms again at its volume, to 0.003 eV/Å, and found its force constants by perturbation theory, at 500 eV and Γ. They were interpolated to 4×4×4 wavevectors, with the long-ranged forces of the Born charges. A mode's diffusivity sums its couplings to the others by the heat flux, and we gave that sum's delta function a Gaussian's standard deviation of 1.2 meV, which is four spacings of the lower half of the modes. The modes have Bose–Einstein statistics, and the structure is frozen at every temperature. Anharmonicity, the long free paths of sound waves, any electrons' heat and a film's interfaces are left out.", "known_error": "It usually reads low, and it failed its check on films. For about 55 bulk oxide glasses at room temperature, it gave a median 0.8 of the measured value, and 0.65 to 1.1 for eight in ten. About a quarter of those were measured as diffusivities, which we multiplied by our own heat capacities. For 19 oxide and nitride films the median was 0.8 too, but that range was 0.5 to 1.6, and it predicted the changes between one laboratory's films no better than assuming none. In–Zn and In–Ga–Zn oxides read 0.45 to 0.75, and no oxide of Hf or Zr could be checked. Other temperatures are nearly unchecked, and the cold values can be much lower still, as Si₃N₄'s was at 100 K.", "at_300_k_w_per_m_k": 1.02, "along_x_y_and_z_at_300_k_w_per_m_k": [0.978, 0.943, 1.14], "by_temperature_w_per_m_k": {"100 K": 0.429, "150 K": 0.647, "200 K": 0.813, "250 K": 0.933, "300 K": 1.02, "400 K": 1.13, "500 K": 1.19, "600 K": 1.23}}, "dielectric_response": {"method": "Perturbation theory in r²SCAN+rVV10 by our DFT code, on a shifted 2×2×2 mesh, with the ions' part from the harmonic modes at Γ. One soft mode can dominate that part in a cell.", "known_error": "These weren't themselves checked against measurements. In 356 oxide cells both constants were a median 2% above those of a method in VASP, whose static constant erred by about 25% against measured oxides. That one was 1.6 to 1.8 times too high for five of nine films with much La or Zr, and only 0.4 to 0.6 of the four highest measured constants, those of Nb₂O₅, SrTa₂O₆, LaLuO₃ and a bismuth borate.", "electronic_dielectric_constant": 5.45, "static_dielectric_constant": 30.3, "mean_born_charges_e": {"Bi": 4.39, "Hf": 5.38, "O": -2.65, "Ti": 5.25}}, "run_times": ["r²SCAN+rVV10 relaxation, perturbation theory with a field and Allen–Feldman sums in our DFT code (101 atoms): 560 s on 16 vCPUs (AMD EPYC)."]}